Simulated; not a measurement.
{"series": "Ions by the loss of H from MHCl4, in the gas", "what_changes": "the central atom, M", "about": "These values are gathered from the members' own records, and the series may have further members that aren't given here. A pair of members is compared in the methods that have both. The methods disagree on it if two put it in opposite orders, each by more than any stated margin, and it's otherwise too close to tell if one is within that margin. Signs are counted likewise. A percentage is null where the mean size is within the margin. Agreement between methods doesn't show that they're right.", "quantities": [{"quantity": "the threshold at 0 K of dissociative attachment, with the electron on what is lost, in eV", "methods_and_checks": ["A threshold is the least energy that an electron has to bring for the parts at rest, with no barrier or resonance calculated, and a negative one means that the step gives out energy. Single points in PySCF, in a triple-zeta basis with diffuse functions (quadruple zeta for CCSD(T)), on ωB97X-D3(BJ) structures, with a shared spin–orbit shift and, unless the value is vertical, zero-point energy. A member may never have been made. Each ion has the lowest form that any start reached. Other isomers weren't searched for, and may lie lower. Thresholds of attachment aren't checked against measurements."], "members": [{"member": "e⁻ + TaHCl4 → TaCl4 + H⁻", "ωB97M-V": 1.63, "PBE0-D3(BJ)": 1.8, "r²SCAN-D4": 1.81, "B2GP-PLYP-D3(BJ)": 1.94, "CCSD(T)": 1.76}, {"member": "e⁻ + MoHCl4 → MoCl4 + H⁻", "ωB97M-V": 0.47, "PBE0-D3(BJ)": 0.65, "r²SCAN-D4": 0.69, "B2GP-PLYP-D3(BJ)": 0.78, "CCSD(T)": 0.62}, {"member": "e⁻ + WHCl4 → WCl4 + H⁻", "ωB97M-V": 1.06, "PBE0-D3(BJ)": 1.25, "r²SCAN-D4": 1.25, "B2GP-PLYP-D3(BJ)": 1.37, "CCSD(T)": 1.19}], "agreement": {"margin": 0.05, "all methods": {"on_each_member's_sign": {"agree": 3, "disagree": 0}, "on_each_pair's_order": {"agree": 3, "disagree": 0}}, "PBE0-D3(BJ) against ωB97M-V": {"on_each_member's_sign": {"agree": 3, "disagree": 0}, "on_each_pair's_order": {"agree": 3, "disagree": 0}, "mean_difference": 0.18, "mean_absolute_difference_as_percent_of_the_mean_size": 17.1, "mean_absolute_difference_in_changes_between_members_as_percent_of_their_mean_size": 1.7}, "r²SCAN-D4 against ωB97M-V": {"on_each_member's_sign": {"agree": 3, "disagree": 0}, "on_each_pair's_order": {"agree": 3, "disagree": 0}, "mean_difference": 0.197, "mean_absolute_difference_as_percent_of_the_mean_size": 18.7, "mean_absolute_difference_in_changes_between_members_as_percent_of_their_mean_size": 3.4}, "B2GP-PLYP-D3(BJ) against ωB97M-V": {"on_each_member's_sign": {"agree": 3, "disagree": 0}, "on_each_pair's_order": {"agree": 3, "disagree": 0}, "mean_difference": 0.31, "mean_absolute_difference_as_percent_of_the_mean_size": 29.4, "mean_absolute_difference_in_changes_between_members_as_percent_of_their_mean_size": 0.0}, "CCSD(T) against ωB97M-V": {"on_each_member's_sign": {"agree": 3, "disagree": 0}, "on_each_pair's_order": {"agree": 3, "disagree": 0}, "mean_difference": 0.137, "mean_absolute_difference_as_percent_of_the_mean_size": 13.0, "mean_absolute_difference_in_changes_between_members_as_percent_of_their_mean_size": 1.7}}}, {"quantity": "the threshold at 0 K of dissociative ionisation, in eV", "methods_and_checks": ["A threshold is the least energy that an electron has to bring for the parts at rest, with no barrier or resonance calculated, and a negative one means that the step gives out energy. Single points in PySCF, in a triple-zeta basis with diffuse functions (quadruple zeta for CCSD(T)), on ωB97X-D3(BJ) structures, with a shared spin–orbit shift and, unless the value is vertical, zero-point energy. A member may never have been made. Each ion has the lowest form that any start reached. Other isomers weren't searched for, and may lie lower. The check that follows covers only the members that are marked as within it. On 16 measured thresholds of dissociative ionisation (of halomethanes, three hydrides and three carbonyls), ωB97M-V is off by a mean of 0.25 eV (2.1%), which passes the limit of 3% that was set beforehand, as do its trends."], "members": [{"member": "e⁻ + TaHCl4 → TaCl4⁺ + H + 2 e⁻", "ωB97M-V": 9.65, "PBE0-D3(BJ)": 9.52, "r²SCAN-D4": 9.51, "B2GP-PLYP-D3(BJ)": 9.47, "CCSD(T)": 9.62}, {"member": "e⁻ + MoHCl4 → MoCl4⁺ + H + 2 e⁻", "ωB97M-V": 10.21, "PBE0-D3(BJ)": 10.03, "r²SCAN-D4": 9.98, "B2GP-PLYP-D3(BJ)": 9.9, "CCSD(T)": 10.14}, {"member": "e⁻ + WHCl4 → WCl4⁺ + H + 2 e⁻", "ωB97M-V": 10.08, "PBE0-D3(BJ)": 9.93, "r²SCAN-D4": 9.89, "B2GP-PLYP-D3(BJ)": 9.86, "CCSD(T)": 10.04}], "agreement": {"margin": 0.05, "all methods": {"on_each_member's_sign": {"agree": 3, "disagree": 0}, "on_each_pair's_order": {"agree": 2, "disagree": 0, "too_close_to_tell": 1}}, "PBE0-D3(BJ) against ωB97M-V": {"on_each_member's_sign": {"agree": 3, "disagree": 0}, "on_each_pair's_order": {"agree": 3, "disagree": 0}, "mean_difference": -0.153, "mean_absolute_difference_as_percent_of_the_mean_size": 1.5, "mean_absolute_difference_in_changes_between_members_as_percent_of_their_mean_size": 8.9}, "r²SCAN-D4 against ωB97M-V": {"on_each_member's_sign": {"agree": 3, "disagree": 0}, "on_each_pair's_order": {"agree": 3, "disagree": 0}, "mean_difference": -0.187, "mean_absolute_difference_as_percent_of_the_mean_size": 1.9, "mean_absolute_difference_in_changes_between_members_as_percent_of_their_mean_size": 16.1}, "B2GP-PLYP-D3(BJ) against ωB97M-V": {"on_each_member's_sign": {"agree": 3, "disagree": 0}, "on_each_pair's_order": {"agree": 2, "disagree": 0, "too_close_to_tell": 1}, "mean_difference": -0.237, "mean_absolute_difference_as_percent_of_the_mean_size": 2.4, "mean_absolute_difference_in_changes_between_members_as_percent_of_their_mean_size": 23.2}, "CCSD(T) against ωB97M-V": {"on_each_member's_sign": {"agree": 3, "disagree": 0}, "on_each_pair's_order": {"agree": 3, "disagree": 0}, "mean_difference": -0.0467, "mean_absolute_difference_as_percent_of_the_mean_size": 0.5, "mean_absolute_difference_in_changes_between_members_as_percent_of_their_mean_size": 7.1}}}, {"quantity": "the threshold at 0 K of dissociative attachment, with the electron on what remains, in eV", "methods_and_checks": ["A threshold is the least energy that an electron has to bring for the parts at rest, with no barrier or resonance calculated, and a negative one means that the step gives out energy. Single points in PySCF, in a triple-zeta basis with diffuse functions (quadruple zeta for CCSD(T)), on ωB97X-D3(BJ) structures, with a shared spin–orbit shift and, unless the value is vertical, zero-point energy. A member may never have been made. Each ion has the lowest form that any start reached. Other isomers weren't searched for, and may lie lower. Thresholds of attachment aren't checked against measurements."], "members": [{"member": "e⁻ + TaHCl4 → TaCl4⁻ + H", "note": "The singlet of TaCl4⁻ lies too close to its triplet to be sure of its spin.", "ωB97M-V": 0.47, "PBE0-D3(BJ)": 0.6, "r²SCAN-D4": 0.79, "B2GP-PLYP-D3(BJ)": 0.7, "CCSD(T)": 0.66}, {"member": "e⁻ + MoHCl4 → MoCl4⁻ + H", "ωB97M-V": -1.69, "PBE0-D3(BJ)": -1.47, "r²SCAN-D4": -1.14, "B2GP-PLYP-D3(BJ)": -1.38, "CCSD(T)": -1.49}, {"member": "e⁻ + WHCl4 → WCl4⁻ + H", "ωB97M-V": -0.47, "PBE0-D3(BJ)": -0.29, "r²SCAN-D4": -0.03, "B2GP-PLYP-D3(BJ)": -0.22, "CCSD(T)": -0.35}], "agreement": {"margin": 0.05, "all methods": {"on_each_member's_sign": {"agree": 2, "disagree": 0, "too_close_to_tell": 1}, "on_each_pair's_order": {"agree": 3, "disagree": 0}}, "PBE0-D3(BJ) against ωB97M-V": {"on_each_member's_sign": {"agree": 3, "disagree": 0}, "on_each_pair's_order": {"agree": 3, "disagree": 0}, "mean_difference": 0.177, "mean_absolute_difference_as_percent_of_the_mean_size": 20.2, "mean_absolute_difference_in_changes_between_members_as_percent_of_their_mean_size": 4.2}, "r²SCAN-D4 against ωB97M-V": {"on_each_member's_sign": {"agree": 2, "disagree": 0, "too_close_to_tell": 1}, "on_each_pair's_order": {"agree": 3, "disagree": 0}, "mean_difference": 0.437, "mean_absolute_difference_as_percent_of_the_mean_size": 49.8, "mean_absolute_difference_in_changes_between_members_as_percent_of_their_mean_size": 10.6}, "B2GP-PLYP-D3(BJ) against ωB97M-V": {"on_each_member's_sign": {"agree": 3, "disagree": 0}, "on_each_pair's_order": {"agree": 3, "disagree": 0}, "mean_difference": 0.263, "mean_absolute_difference_as_percent_of_the_mean_size": 30.0, "mean_absolute_difference_in_changes_between_members_as_percent_of_their_mean_size": 3.7}, "CCSD(T) against ωB97M-V": {"on_each_member's_sign": {"agree": 3, "disagree": 0}, "on_each_pair's_order": {"agree": 3, "disagree": 0}, "mean_difference": 0.17, "mean_absolute_difference_as_percent_of_the_mean_size": 19.4, "mean_absolute_difference_in_changes_between_members_as_percent_of_their_mean_size": 3.7}}}]}